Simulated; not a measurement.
{"formula": "Sc8RhPt2", "space_group": "C2/m", "property": "optical response and colour of a metal", "method": {"name": "r²SCAN", "program": "dft", "known_error": "In our tests on 21 metals, its reflectance near 633 nm missed the measured one by 4 percentage points in the median, but by 19 to 28 in copper, TiN and AuAl₂, and in an earlier test by 38 in VN."}, "notes": ["The spectrum is that of independent particles, without local fields or spin–orbit coupling. The free electrons' damping isn't calculated, but taken as 0.1 eV. The transitions between bands are smeared by 0.1 eV, and their lifetimes, which would smooth peaks and dips, are left out.", "A reflectance is a flat surface's at normal incidence, and the colour is that of its mirror reflection in daylight. They and ε are means over polarisations. The film is free-standing and has that mean ε, and the sunlight is AM1.5G. The sphere is far smaller than the wavelength, and a value for a range is a mean over photon energy.", "The lowest plasmon is taken as the first energy at which ε₁ rises through zero with an ε₂ under 2, or under 5 if that zero is sharp. The strongest peak of energy loss can lie far higher. Over 8 eV ε₁ often grazes zero, so the plasmon can be many eV wide, and another zero could have counted. Its energy hasn't been tested against measurement."], "values": {"unscreened_plasma_energy_of_free_electrons_eV": 1.79, "least_unscreened_plasma_energy_over_polarisations_eV": 1.51, "polarisation_of_plasmon_and_onset": "in the direction in which the crystal conducts best", "lowest_plasmon_eV": 12.9, "interband_onset_eV": null, "reflectance_percent": {"450 nm": 38, "550 nm": 47, "633 nm": 51, "650 nm": 51}, "permittivity_at_633_nm": {"ε1": 0.2, "ε2": 17}, "interband_ε2": {"0.5 eV": 43, "0.75 eV": 36, "1 eV": 30, "1.25 eV": 23, "1.5 eV": 22, "2 eV": 16, "3 eV": 10, "5 eV": 9.7}, "colour_CIELAB": {"L*": 74, "a*": 1, "b*": 10, "C*": 10}, "sunlight_absorbed_by_an_opaque_piece_percent": 50, "daylight_through_a_10_nm_film_percent": 32, "width_of_hyperbolic_range_eV": 0.0, "absorption_of_a_small_sphere_in_water_um2_per_um3": {"400 to 700 nm": 18, "700 to 1350 nm": 5.6}, "mean_interband_ε2_from_800_to_2500_nm": 30}, "structure": {"cell": {"a": 15.96, "b": 4.694, "c": 6.397, "beta": 109.41}, "sites": [["Sc", "4i", 0.0989, 0, 0.4461], ["Sc", "4i", 0.1654, 0, 0.9586], ["Sc", "4i", 0.3024, 0, 0.7066], ["Sc", "4i", 0.4716, 0, 0.2112], ["Pt", "4i", 0.3181, 0, 0.306], ["Rh", "2a", 0, 0, 0]], "relaxed_in": "r²SCAN", "starting_structure": "a guess, made by putting other elements into a known structure and scaling its cell"}, "ground_state": {"method": "r²SCAN", "program": "dft", "energy_above_hull_meV_per_atom": 3, "magnetic_order": "none"}, "notes_on_the_results": {"notes": ["The free electrons' plasma energy is 1.79 eV (1.9 along b, 1.9 at 6° from c and 1.5 nearly perpendicular to the bc plane). The plasmon is given for light polarised in the direction in which the crystal conducts best. That polarisation's ε₁ first rises through zero at 0.44 eV, but with an ε₂ of 43 that is too damped to count as a plasmon. The lowest zero that is sharp, or has little loss, is the plasmon at 12.90 eV.", "Up to 8 eV, the mean ε₂ of the transitions between bands has a local peak of 13 at 3.9 eV. For light polarised in the direction in which the crystal conducts best, the ε₂ of the transitions between bands is already over 1 at 0.3 eV, the lowest energy that is looked at, so no onset is given. A clear window, in which it stays under 1 just above the plasmon, is looked for only where the plasmon lies under 5 eV.", "At 633 nm, by axis, ε is −1.8 + 16i at 13° from c, −0.60 + 19i at 32° from a and 3.0 + 16i along b. Depending on the polarisation, the reflectance runs from 48 to 53%, a contrast of 5 points.", "The absorption of a small sphere of it in water has no strong, clear peak between 0.5 and 5 eV, but rises to 55 μm² per μm³ by 5 eV. The sphere's plasmon needs ε₁ near −3.5 and a small ε₂.", "From 1.67 eV to 2.55 eV, ε₁ is negative for one polarisation and positive for another, and that is the widest of several such stretches. But to count as hyperbolic it has to be larger in size than ε₂ in both, and no such range is 0.05 eV wide. Within that stretch it comes nearest at 2.05 eV, where ε is −2.2 + 15i at 16° from a and 2.3 + 16i along b."]}, "run_times": {"this_property": ["r²SCAN single point with independent-particle optics (11 atoms, 315 k-points, 191 bands, k·p interpolation between the k-points): 64 s on 16 vCPUs (AMD EPYC)."]}}